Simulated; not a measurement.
{"series": "β-Hydride elimination from tBu in M(tBu)4, in the gas", "what_changes": "the central atom, M", "about": "These values are gathered from the members' own records, and the series may have further members that aren't given here. A pair of members is compared in the methods that have both. The methods disagree on it if two put it in opposite orders, each by more than any stated margin, and it's otherwise too close to tell if one is within that margin. Signs are counted likewise. A percentage is null where the mean size is within the margin. Agreement between methods doesn't show that they're right.", "quantities": [{"quantity": "the reaction's enthalpy at 298 K, in kJ/mol", "methods_and_checks": ["Single points, in Gaussian bases, on PBE0-D3(BJ) structures, with shared vibrational and spin–orbit terms. CCSD(T) is in a triple-zeta basis, with MP2's correction to quadruple zeta. A member may never have been made. The check that follows covers only the members that are marked as within it. On 16 measured enthalpies of reductive elimination (of H2, CH4, SiH4 or a halogen, mostly from groups 13 and 14), ωB97M-V is off by a mean of 11 kJ/mol (3.7%), and passes the marks that were set beforehand."], "members": [{"member": "Ti(tBu)4", "ωB97M-V": 92.5, "PBE0-D3(BJ)": 102.7, "r²SCAN-D4": 95.8, "ωB97M(2)": 98.7}, {"member": "Zr(tBu)4", "ωB97M-V": 88.0, "PBE0-D3(BJ)": 95.9, "r²SCAN-D4": 83.6, "ωB97M(2)": 87.2}, {"member": "Hf(tBu)4", "ωB97M-V": 94.9, "PBE0-D3(BJ)": 103.2, "r²SCAN-D4": 92.3, "ωB97M(2)": 99.6}, {"member": "V(tBu)4", "ωB97M-V": 78.4, "PBE0-D3(BJ)": 87.5, "r²SCAN-D4": 77.4, "ωB97M(2)": 75.4}, {"member": "Si(tBu)4", "ωB97M-V": 55.1, "PBE0-D3(BJ)": 57.1, "r²SCAN-D4": 46.2, "ωB97M(2)": 54.1}, {"member": "Ge(tBu)4", "ωB97M-V": 59.2, "PBE0-D3(BJ)": 61.6, "r²SCAN-D4": 50.6, "ωB97M(2)": 60.1}, {"member": "Sn(tBu)4", "ωB97M-V": 77.9, "PBE0-D3(BJ)": 82.2, "r²SCAN-D4": 71.5, "ωB97M(2)": 79.8}], "agreement": {"margin": 4.0, "all methods": {"on_each_member's_sign": {"agree": 7, "disagree": 0}, "on_each_pair's_order": {"agree": 19, "disagree": 1, "too_close_to_tell": 1}}, "PBE0-D3(BJ) against ωB97M-V": {"on_each_member's_sign": {"agree": 7, "disagree": 0}, "on_each_pair's_order": {"agree": 19, "disagree": 0, "too_close_to_tell": 2}, "mean_difference": 6.31, "mean_absolute_difference_as_percent_of_the_mean_size": 8.1, "mean_absolute_difference_in_changes_between_members_as_percent_of_their_mean_size": 21.4}, "r²SCAN-D4 against ωB97M-V": {"on_each_member's_sign": {"agree": 7, "disagree": 0}, "on_each_pair's_order": {"agree": 19, "disagree": 0, "too_close_to_tell": 2}, "mean_difference": -4.09, "mean_absolute_difference_as_percent_of_the_mean_size": 6.4, "mean_absolute_difference_in_changes_between_members_as_percent_of_their_mean_size": 28.4}, "ωB97M(2) against ωB97M-V": {"on_each_member's_sign": {"agree": 7, "disagree": 0}, "on_each_pair's_order": {"agree": 19, "disagree": 0, "too_close_to_tell": 2}, "mean_difference": 1.27, "mean_absolute_difference_as_percent_of_the_mean_size": 3.4, "mean_absolute_difference_in_changes_between_members_as_percent_of_their_mean_size": 21.3}}}, {"quantity": "the saddle point's enthalpy over the separate reactants at 298 K, in kJ/mol", "methods_and_checks": ["Single points, in Gaussian bases, on PBE0-D3(BJ) structures, with shared vibrational and spin–orbit terms. CCSD(T) is in a triple-zeta basis, with MP2's correction to quadruple zeta. A member may never have been made. The check that follows covers only the members that are marked as within it. A check on 9 measured activation energies (of β-hydride elimination from alkyls of B, Al and Ga, and of the decay of SiH4, Si2H6 and GeH4) missed its marks, as only 5 gave a saddle in PBE0. With ωB97M-V added for such saddles, 9 of the same cases give one, and ωB97M-V is off by a mean of 10 kJ/mol (6.3%), and most on Si2H6, whose saddle lies under its products. Its changes between like molecules are 83% off, and too few are clear for a verdict."], "members": [{"member": "Ti(tBu)4", "ωB97M-V": 165.4, "PBE0-D3(BJ)": 167.2, "r²SCAN-D4": 163.6, "ωB97M(2)": 163.4}, {"member": "Zr(tBu)4", "ωB97M-V": 137.7, "PBE0-D3(BJ)": 144.4, "r²SCAN-D4": 136.4, "ωB97M(2)": 139.0}, {"member": "Hf(tBu)4", "ωB97M-V": 151.1, "PBE0-D3(BJ)": 155.4, "r²SCAN-D4": 147.4, "ωB97M(2)": 151.5}, {"member": "V(tBu)4", "ωB97M-V": 133.1, "PBE0-D3(BJ)": 141.1, "r²SCAN-D4": 136.6, "ωB97M(2)": 121.8}, {"member": "Si(tBu)4", "ωB97M-V": 384.5, "PBE0-D3(BJ)": 367.3, "r²SCAN-D4": 358.3, "ωB97M(2)": 388.4}, {"member": "Ge(tBu)4", "ωB97M-V": 393.8, "PBE0-D3(BJ)": 374.1, "r²SCAN-D4": 365.2, "ωB97M(2)": 399.4}, {"member": "Sn(tBu)4", "ωB97M-V": 348.0, "PBE0-D3(BJ)": 328.4, "r²SCAN-D4": 313.5, "ωB97M(2)": 350.6}], "agreement": {"margin": 4.0, "all methods": {"on_each_member's_sign": {"agree": 7, "disagree": 0}, "on_each_pair's_order": {"agree": 20, "disagree": 0, "too_close_to_tell": 1}}, "PBE0-D3(BJ) against ωB97M-V": {"on_each_member's_sign": {"agree": 7, "disagree": 0}, "on_each_pair's_order": {"agree": 20, "disagree": 0, "too_close_to_tell": 1}, "mean_difference": -5.1, "mean_absolute_difference_as_percent_of_the_mean_size": 4.5, "mean_absolute_difference_in_changes_between_members_as_percent_of_their_mean_size": 10.7}, "r²SCAN-D4 against ωB97M-V": {"on_each_member's_sign": {"agree": 7, "disagree": 0}, "on_each_pair's_order": {"agree": 20, "disagree": 0, "too_close_to_tell": 1}, "mean_difference": -13.2, "mean_absolute_difference_as_percent_of_the_mean_size": 5.8, "mean_absolute_difference_in_changes_between_members_as_percent_of_their_mean_size": 13.1}, "ωB97M(2) against ωB97M-V": {"on_each_member's_sign": {"agree": 7, "disagree": 0}, "on_each_pair's_order": {"agree": 21, "disagree": 0}, "mean_difference": 0.0714, "mean_absolute_difference_as_percent_of_the_mean_size": 1.6, "mean_absolute_difference_in_changes_between_members_as_percent_of_their_mean_size": 4.4}}}]}